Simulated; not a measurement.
{"formula": "Ti6Pt5Ga", "space_group": "C2/m", "property": "magnetic moments under pressure", "method": {"name": "r²SCAN, from cells of slightly less and more volume with the shape and atoms relaxed, at 0 K", "program": "dft", "known_error": "In our tests of r²SCAN on three strongly magnetic metals, the net moment's fall with pressure was within 12% of the measured one in two of them, but three times too small in YFe₂, and in 29 crystals whose d ln m/d ln V was 1 or more, another meta-GGA found no magnetic order in half, and typically differed by a factor of two in the rest."}, "notes": ["The values leave out spin–orbit coupling.", "The remaining notes are on the crystal's structure and ground state.", "r²SCAN can give a metal moments that are too large, or that the real one lacks, and can choose the wrong order."], "structure": {"cell": {"a": 13.69, "b": 5.615, "c": 4.813, "beta": 90.96}, "sites": [["Ti", "4g", 0, 0.2484, 0], ["Ti", "8j", 0.1684, 0.2495, 0.6689], ["Pt", "2c", 0, 0, 0.5], ["Pt", "4i", 0.165, 0, 0.1692], ["Pt", "4i", 0.335, 0, 0.8338], ["Ga", "2d", 0, 0.5, 0.5]], "relaxed_in": "r²SCAN", "starting_structure": "a calculated one from the Alexandria database"}, "values": {"log_moment_slope_with_log_volume": 0.82, "hydrostatic_bulk_modulus_GPa": 190}, "ground_state": {"method": "r²SCAN", "program": "dft", "energy_above_hull_meV_per_atom": 22, "magnetic_order": "antiferromagnetic"}, "notes_on_the_results": {"notes": ["With 2% less and more volume (steps of 0.02 in ln V), and the shape and atoms relaxed, in the same magnetic order, the pressure changes by +3.98 and −3.63 GPa, which is a bulk modulus of 190 GPa. Each 1% of volume changes a by 0.34%, b by 0.35% and c by 0.30%, and the angles too.", "The integral of the spin density's size, which is 0.40 μB per atom, changes by −1.60% when squeezed and by +1.66% when stretched, so d ln m/d ln V is 0.82."]}, "run_times": {"this_property": ["r²SCAN relaxation in a fixed cell, 9 runs (24 atoms, 270 k-points, spin-polarised): from 2.4 min (2 steps) to 6.5 min (3 steps) on 16 vCPUs (Intel Xeon), summing to 34 min."]}}